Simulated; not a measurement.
{"formula": "BaNd2CuO5", "space_group": "P4/mbm", "property": "the electronic and static permittivities, Born charges and optical vibrations at Γ", "method": {"name": "the dielectric response, starting from the crystal as relaxed in HSE06", "program": "our DFT code", "run_in": "HSE06", "as_run": ["Our DFT code calculated the response to a field and the vibrations at Γ by perturbation theory in HSE06, for the relaxed crystal, in its magnetic order. The force constants come from a coarser k-mesh than usual, on which soft polar vibrations come out too soft."], "by_quantity": ["birefringence: HSE06, of the electrons alone, at long wavelengths; in size", "refractive index: HSE06, of the electrons alone, at long wavelengths"], "in_general": "Perturbation theory gives the electronic permittivity and, except in most magnets, the Born charges. Where it can't take the ground state's functional, another stands in. Harmonic vibrations give the ions' part. Against measurements, r²SCAN's electronic permittivity was typically 5% off (HSE06's 2%), at worst 31% high or 66% low, and the top frequency 3%. Across 120 crystals, r²SCAN's static permittivity was typically 4% off below 20, and 21% above. Our DFT code gives the electrons' response and force constants. A repeat uses VASP. Our own scripts take slopes where runs give only forces or Berry phases, impose symmetry and sum rules, find the modes, and apply Gonze and Lee's formulas.", "caveats": ["Our PAW files hold the 4f electrons of Nd in the core, as those of a trivalent ion, so its 4f moments and levels are left out unless a method treats that shell by name."]}, "notes": ["Our DFT code calculated the response to a field and the vibrations at Γ by perturbation theory in HSE06, for the relaxed crystal, in its magnetic order. The force constants come from a coarser k-mesh than usual, on which soft polar vibrations come out too soft."], "structure": {"cell": {"a": 6.709, "c": 5.823}, "sites": [["Ba", "2a", 0, 0, 0], ["Nd", "4h", 0.1728, 0.6728, 0.5], ["Cu", "2d", 0, 0.5, 0], ["O", "2b", 0, 0, 0.5], ["O", "8k", 0.3613, 0.8613, 0.2417]], "relaxed_in": "HSE06", "starting_structure": "a measured one from the Crystallography Open Database"}, "values": {"electronic_permittivity": 4.44, "static_permittivity": 22.6, "refractive_index": 2.107, "birefringence": 0.025, "lowest_optical_vibration_at_Γ_in_cm⁻¹": 83, "highest_vibration_at_Γ_without_the_longitudinal_shift_in_cm⁻¹": 665, "highest_vibration_at_Γ_with_the_longitudinal_shift_in_cm⁻¹": 665}, "notes_on_the_results": {"notes": ["Electronic permittivity ε∞, with the ions held: 4.40 in the plane of a and b and 4.51 along c, with a mean of 4.44. Well below the gap and above the vibrations, the mean gives a refractive index of 2.107, and the birefringence is 0.025, with the higher index for a field along c.", "Born charges in e, as means over directions: Ba +2.80, Nd +4.00 (principal values +3.59, +3.87 and +4.55), Cu +1.59 (principal values +0.31, +1.88 and +2.57), O1 −2.63 (principal values −2.93, −2.93 and −2.04), O2 −2.44 (principal values −3.07, −2.15 and −2.10).", "Static permittivity, with the ions free and the cell held: 22.4 in the plane of a and b and 22.9 along c, with a mean of 22.6. Of the 18.2 that the ions add to the mean, 4.11 comes from the vibration at 146 cm⁻¹ (kinetic energy 60% Cu, 23% O and 13% Nd), 3.66 from that at 94 cm⁻¹ (71% Ba and 14% O) and 2.74 from that at 250 cm⁻¹ (64% O and 33% Cu). The lowest vibration that adds 0.1 or more is at 90 cm⁻¹ (72% Ba and 24% Nd), and adds 1.19. The polar vibrations' mean frequency, weighted by what each adds and taken over inverse squares, is 141 cm⁻¹.", "Optical vibrations at Γ, without the longitudinal shift, run from 83 to 665 cm⁻¹, and number 51. The lowest one's kinetic energy is 71% Ba and 29% O, and the highest one's 99% O. With the field that a long polar wave brings, the polar vibrations reach 653 cm⁻¹ at most, so the highest frequency is still the 665 of one that isn't polar."]}, "run_times": {"this_calculation": ["Our DFT code, HSE06 DFPT Γ-point phonons with their ground state (18 atoms, 3×3×3 k-mesh, spin-polarised): 19 min on 32 vCPUs (AMD EPYC).", "Our DFT code, HSE06 single point (18 atoms, 3×3×3 k-mesh, spin-polarised): 1.8 min on 16 vCPUs (AMD EPYC).", "Our DFT code, HSE06 DFPT permittivity and Born charges with their ground state (18 atoms, 3×3×3 k-mesh, 6×6×6 k-mesh for the field's response in a reduced basis, 2×2×2 k-mesh for the exact exchange in that response, spin-polarised): 25 min on 32 vCPUs (AMD EPYC).", "Together these used 24 vCPU-hours."]}}